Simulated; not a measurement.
{"formula": "TaMo2Te6", "space_group": "C2/m", "property": "magnetic ground state among collinear orders", "method": {"name": "r²SCAN+rVV10", "program": "dft", "known_error": "On metals with no moment on V to Ni or in an f shell in our tests, it told rightly whether a magnet has a net moment or is an antiferromagnet in 4 of 7, gave moments to 7 of 18 that have no magnetic order, and made weak magnets' moments several times too large. Its competing phases and elements may have used any of our builds. Put on one zero, their energies agreed within 0.13 meV per atom in nine of ten, but about one magnetic run in fifty ended in another state."}, "notes": ["The moments are spins alone, and a site's is that within a sphere whose radius is about 0.4 of its atom's shortest bond.", "The values with spin–orbit coupling rest on a further run, with no atom moved and the spins started along c. All the others leave it out."], "caution": "Some of these results are doubtful; see the notes after them.", "structure": {"cell": {"a": 15.524, "b": 3.575, "c": 9.648, "beta": 117.17}, "sites": [["Ta", "2a", 0, 0, 0], ["Mo", "4i", 0.3643, 0, 0.7121], ["Te", "4i", 0.0111, 0, 0.3032], ["Te", "4i", 0.2929, 0, 0.3857], ["Te", "4i", 0.3535, 0, 0.9756]], "relaxed_in": "r²SCAN+rVV10", "starting_structure": "a calculated one from the Open Quantum Materials Database"}, "values": {"magnetic_order": "antiferromagnetic", "kind_of_order_is_decided_in_this_method": false, "net_moment_μB_per_formula_unit": 0.0, "site_moments_μB": {"Mo": [0.28, -0.28]}, "with_spin_orbit": {"sizes_of_spin_moments_μB": {"Mo": 0.3}}, "without_it_on_the_same_k_points": {"sizes_of_spin_moments_μB": {"Mo": 0.29}}, "list_of_orders": [{"order": "the ground state's order (spins opposed in all of the Mo–Mo pairs at 3.57 Å, none at 5.21 Å and none at 7.10 Å)", "energy_meV_per_magnetic_atom": -2.9}, {"order": "spins opposed in all of the Mo–Mo pairs at 3.57 Å, none at 5.21 Å and all at 7.10 Å", "energy_meV_per_magnetic_atom": -2.9}, {"order": "spins opposed in all of the Mo–Mo pairs at 3.57 Å, all at 5.21 Å and all at 7.10 Å", "energy_meV_per_magnetic_atom": -1.5}, {"order": "spins opposed in all of the Mo–Mo pairs at 3.57 Å, all at 5.21 Å and none at 7.10 Å", "energy_meV_per_magnetic_atom": -1.5}, {"order": "no moments", "energy_meV_per_magnetic_atom": 0}]}, "ground_state": {"method": "r²SCAN+rVV10", "program": "dft", "energy_above_hull_meV_per_atom": 60}, "notes_on_the_results": {"notes": ["By their coarse meshes of k-points, the list's energies can be several meV off.", "The magnetic order is undecided, since the lowest states are too close to rank with confidence. The values are for one of them. Spins are opposed in all of the Mo–Mo pairs at 3.57 Å and in half at 4.39 Å. The spins form (110) layers 0.9 to 2.5 Å apart, two up and two down. Only some starts reach its moments, and DFT often gives such a metal moments that the real one lacks, so this one's may not be real.", "This is the lowest state found from 14 collinear starts. The list's distances and energies, per Mo, are from rougher runs with fewer k-points, on the structure relaxed from parallel spins. With the two compared states relaxed and with the full k-points, this state lies 3.0 meV per Mo below the state without moments."]}}